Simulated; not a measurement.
{"formula": "Sc5Ru6Sn", "space_group": "Cmmm", "property": "relaxed structure and formation energy", "method": {"name": "r²SCAN", "program": "dft", "known_error": "On alloys and other crystals with few anions or none in our tests, it missed measured formation enthalpies by 0.05 eV per atom and volumes by 1.5% on average. Its competing phases and elements may have used any of our builds. Put on one zero, their energies agreed within 0.13 meV per atom in nine of ten, but about one magnetic run in fifty ended in another state."}, "notes": ["A learned potential took the relaxation's first steps, and DFT finished it. No distortion of lower symmetry was looked for, except any that an order of spins or orbitals brings, so the crystal may be unstable against one.", "The values with spin–orbit coupling rest on a further run, with no atom moved. All the others leave it out.", "The hull is built from a list of measured and predicted phases of these elements, in the same method. Most of those were relaxed by a learned potential and then loosely by DFT, which in a few left the potential's cell as it was.", "In our tests the cohesive energies of 22 transition metals missed by 0.4 eV per atom on average, and a compound carries its elements' errors in proportion.", "The states at the Fermi level are averaged over about 0.1 eV.", "A label such as Sc1 counts that element's sites, in the structure's order.", "The formation energy is relative to hcp Sc (ferromagnetic in r²SCAN, unlike the real metal; the moments lower that metal by about 40 meV per Sc atom), hcp Ru and grey Sn.", "Our list of phases has no other structure of this formula, so none was compared.", "r²SCAN puts grey tin, the reference for Sn, about 0.1 eV per atom too far below white tin, the metal (against the real difference in Mehl et al., arXiv:2010.07168). So a metal's formation energy can be about 0.1 eV too high for each Sn atom, as our fit to measured intermetallics also finds, with a wide scatter. That changes its energy above the hull only where elemental Sn is a competing phase."], "values": {"formation_energy_eV_per_atom": -0.549, "energy_above_hull_meV_per_atom": 8, "cohesive_energy_eV_per_atom": 5.65, "band_gap_eV": 0.0, "states_at_fermi_level_per_eV_per_atom": 0.73, "unenhanced_sommerfeld_coefficient_mJ_per_K2_per_mol_of_atoms": 1.73, "density_g_per_cm3": 8.08, "volume_Å3_per_atom": 16.27, "magnetic_order": "none", "formation_energy_with_spin_orbit_eV_per_atom": -0.547, "band_gap_with_spin_orbit_eV": 0.0, "states_at_fermi_level_with_spin_orbit_per_eV_per_atom": 0.75, "dimensions_of_bonding": 3, "is_polar": false, "nearest_neighbours_Å": {"Sc–Ru": 2.75, "Ru–Sn": 2.76}, "neighbours": {"Sc1": "8 Ru at 2.76 Å, 4 Sc at 3.18 Å and 2 Sn at 3.20 Å", "Sc2": "8 Ru (2 at 2.75, 4 at 2.77 and 2 at 2.78 Å) and 6 Sc (2 at 3.18, 2 at 3.20 and 2 at 3.21 Å)", "Sc3": "8 Ru (2 at 2.75, 4 at 2.77 and 2 at 2.78 Å), 2 Sn at 3.18 Å and 4 Sc (2 at 3.20 and 2 at 3.22 Å)", "Ru1": "6 Sc (4 at 2.75 and 2 at 2.76 Å), 2 Sn at 2.77 Å and 6 Ru (1 at 3.18, 4 at 3.19 and 1 at 3.21 Å)", "Ru2": "7 Sc (1 at 2.76, 4 at 2.77 and 2 at 2.78 Å), 1 Sn at 2.76 Å and 6 Ru (3 at 3.19 and 3 at 3.20 Å)", "Sn": "8 Ru (4 at 2.76 and 4 at 2.77 Å) and 6 Sc (4 at 3.18 and 2 at 3.20 Å)"}, "lowest_mixture_of_other_formulas": [{"formula": "ScRu", "space_group": "Pm-3m", "share_of_atoms": 0.5, "formation_energy_eV_per_atom": -0.559, "structure_is_from": "the Materials Project"}, {"formula": "Sc2Ru3Sn", "space_group": "P-3m1", "share_of_atoms": 0.5, "formation_energy_eV_per_atom": -0.555, "structure_is_by_analogy": true}], "energy_above_that_mixture_meV_per_atom": 8}, "structure": {"cell": {"a": 4.517, "b": 13.522, "c": 6.394}, "sites": [["Sc", "2a", 0, 0, 0], ["Sc", "4i", 0, 0.3345, 0], ["Sc", "4j", 0, 0.3346, 0.5], ["Ru", "4l", 0, 0.5, 0.249], ["Ru", "8n", 0, 0.1663, 0.2495], ["Sn", "2d", 0, 0, 0.5]], "relaxed_in": "r²SCAN", "before_relaxation": {"source": "a calculated one from the Alexandria database", "space_group": "Cmmm", "cell": {"a": 4.53, "b": 13.569, "c": 6.461}, "sites": [["Sc", "2a", 0, 0, 0], ["Sc", "4i", 0, 0.3346, 0], ["Sc", "4j", 0, 0.3346, 0.5], ["Ru", "4l", 0, 0.5, 0.2479], ["Ru", "8n", 0, 0.167, 0.2497], ["Sn", "2d", 0, 0, 0.5]]}}, "notes_on_the_results": {"notes": ["The relaxed crystal is itself among the listed phases, one from Alexandria.", "No lower state came from starting with parallel or opposed spins."]}, "run_times": {"relaxation_and_ground_state": ["The learned potential PET-MAD, first guess at the structure, which DFT may not use (12 atoms): 16 s on 4 vCPUs (AMD EPYC).", "r²SCAN single point, 8 runs (12 atoms): from 11 s (160 k-points, light settings) to 30 s (160 k-points, spin-polarised, light settings) on 4 vCPUs (AMD EPYC), summing to 2.6 min.", "r²SCAN single point, 4 runs: from 14 s (12 atoms, 480 k-points) to 18 s (24 atoms, 80 k-points, spin-polarised, light settings) on 16 vCPUs (AMD EPYC), summing to 62 s.", "r²SCAN relaxation, 2 runs (12 atoms): 11 s (192 k-points, 5 steps) and 17 s (480 k-points, 4 steps) on 16 vCPUs (AMD EPYC).", "r²SCAN single point with band energies (12 atoms, 216 k-points, bands at 214 k-points): 17 s on 16 vCPUs (AMD EPYC).", "r²SCAN single point with density of states (12 atoms, 135 k-points, 1,080-point k-mesh for the density of states): 10 s on 16 vCPUs (AMD EPYC).", "r²SCAN+SOC single point with density of states (12 atoms, 135 k-points, 1,080-point k-mesh for the density of states): 50 s on 16 vCPUs (AMD EPYC).", "Together these used 56 vCPU-minutes."]}}